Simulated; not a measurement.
{"reaction": "[AsO₂(OH)₂]⁻ + C₂H₅NO₂ + H₂O ⇌ [As(C₂H₄NO₂)(OH)₅]⁻", "what": "Exchange of hydroxide, oxide or water for C₂H₅NO₂, to give As(V) with 1 × glycinate, at a net charge of −1", "ligand": {"name": "glycinate", "as_a_neutral_molecule": "C₂H₅NO₂", "SMILES_without_its_movable_protons,_and_with_its_donors_numbered": "[NH2:1]CC([O-:2])=[O:3]"}, "about": "An equilibrium in water at 25 °C and infinite dilution, of the sort that decides what wet etches, cleans and polishes dissolve and keep in solution. A complex here has one central atom, and is given in its lowest form found, with whatever number of bound waters that has. Ions and ligands are crossed to fill series, so many of these species would really precipitate, polymerise or react further, or form too slowly to be seen, and none of that is considered.", "series": ["Exchange of hydroxide, oxide or water for C₂H₅NO₂, to give M(V) with 1 × glycinate, at a net charge of −1", "Exchange of hydroxide, oxide or water for L, with a charge of 0, to give As(V) with 1 × L, at a net charge of −1", "Exchange of hydroxide, oxide or water for C₂H₅NO₂, to give As(V) with n × glycinate, at a net charge of −1", "Exchange of hydroxide, oxide or water for C₂H₅NO₂, to give As(V) with 1 × glycinate, at a net charge of q"], "method": {"solvent": "There are two models of the water, both inside a continuum. The fuller one gives each solute 12 explicit outer waters, beyond any that are bound to its centre. The other has no outer waters. The continuum has no hydrogen bonds, and hydrates small or highly charged ions too weakly, so without outer waters a reaction that neutralises charge is often too favourable by many powers of ten.", "structures": "The learned potential OrbMol-v2, with a cheap continuum and corrections from DFT, searched the number of bound waters, the donors, the protons' places, the shape and the conformation. The lowest forms were then relaxed in B3LYP-D4 by PySCF, in C-PCM water with SMD's radii, with def2-SVP on H to F, def2-TZVP on heavier atoms (less the main groups' f functions), and diffuse functions on N, chalcogens and halogens. They were ranked by their free energy in ωB97M-V, the main method, less 8 kJ/mol for each bound water, which is our estimate of its gain from outer waters. The lowest was given outer waters, as were any close second and any likely form with one or two more bound waters, which may last only among outer ones. The lowest of those was then taken, by that method and the potential's vibrations, or by DFT's own where those were in doubt. It's used in every method. The model with no outer waters uses the form from which that cluster was begun, which needn't be its own lowest. Except under its clusters, a species is described below as it is with no outer waters.", "outer_waters": "The learned potential searched about 250 arrangements of the outer waters on that form, and B3LYP-D4 relaxed the whole of the likeliest cluster in which the solute keeps its protons and ligands. Its vibrations are from one-sided differences of DFT's forces, less the potential's estimate of their anharmonic error. A solute X has the chemical potential of X(H₂O)₁₂, less that of (H₂O)₁₂ at a twelfth of the liquid's concentration. One minimum so stands for the liquid's many arrangements. Bound waters may come off as it relaxes, which leaves more than 12 outer ones, and those further ones are subtracted at water's own chemical potential. The solute's conformation isn't searched again among the waters, so it may keep an inner hydrogen bond that they would really open. A free ligand, or an ion with only water's ligands, usually has the mean of two or three independent searches. Any CCSD(T) value with outer waters is ωB97M-V's, plus what CCSD(T) changes in the reaction without them, in which each proton is for this counted as H₃O⁺ less H₂O. There is none if a species has another form among the waters.", "free_energies": "All methods share the terms for nuclear motion: a rigid rotor with B3LYP-D4's unscaled harmonic vibrations, from differences of its forces, with Grimme's free-rotor entropy for modes under about 100 cm⁻¹. Small imaginary wavenumbers, which waters' nearly free turns often give, count as real. The terms include the spin's multiplicity and the symmetry number, which for a complex and its clusters is that of its donors on the nearest ideal polyhedron, halved if it's chiral and its ligand isn't. A linear complex has the whole molecule's, if that is larger. Other forms, conformers and orbital degeneracy aren't counted. Solutes are at 1 mol/L, and water is the pure liquid.", "energies": "Final energies are single points by PySCF, in the def2-TZVPD basis with density fitting, in SMD's continuum of water at 25 °C, with SMD18's radii for Br and I and at least 2 Å for each metal. Elements past Kr have def2's scalar-relativistic core potentials, and there is no other relativity, no spin–orbit coupling and no counterpoise correction. The second continuum is C-PCM, with 1.2 times the van der Waals radii (1.32 Å for H, and at least 2.4 Å for metals) and no surface tensions. The values in a vacuum are on the same structures. There most ions with two or more negative charges don't bind their last electrons, which only the basis holds in. CCSD(T) is a composite estimate of its basis limit in a vacuum, with ωB97M-V's solvation energy added: Hartree–Fock in quadruple zeta, MP2's correlation extrapolated from triple and quadruple zeta (both by PySCF), and Psi4's DLPNO-CCSD(T) less its local MP2 in triple zeta, with its normal cut-offs, but for a tight one on pairs and looser ones on triples. The bases are jun-cc-pV(n+d)Z for H, B to F and Al to Cl, cc-pwCVnZ for the d block, and aug-cc-pwCVnZ less its highest diffuse shell for the heavier p block, with core potentials from Cu on. The d block's outer cores and the heavier p block's d shells are correlated, and other cores are frozen. On 14 small reactions of ours, the local approximation was 0.014 eV (0.6% of their mean size) from canonical CCSD(T) on average, and at most 0.04 eV (3%), and bound every complex a little too weakly.", "water": "With outer waters, a water molecule's chemical potential is the step from (H₂O)₁₂ to (H₂O)₁₃, by the means of about 16 searches of each. Without them, it's that of one molecule in the continuum, at 55.34 mol/L.", "properties": "Charges, spins and Wiberg's bond orders are of ωB97M-V's orbitals in SMD, in intrinsic atomic orbitals that are built on the free atoms' Hartree–Fock orbitals. The frontier levels are that calculation's too, where the lowest empty one is often a diffuse state, and the dipole is about the centre of mass.", "tests": "Of 464 species that were searched again with twice the starts, 13 came out over 14 kJ/mol lower with outer waters, which is 2.5 powers of ten in a constant, and 13 as much higher. The largest fall was 25 kJ/mol. Of 925 searches of outer waters on ions that had several, 1 ended over 25 kJ/mol above their middle one, or the lower of two. Such a stray is left out, but wouldn't be noticed in a complex with a ligand, which nearly always has only one. In 189 reactions with no outer waters, ωB97M-V/def2-QZVPPD was 2.9 kJ/mol from the main method on average (4.2% of their free energies' mean size). In 189 reactions with no outer waters, ωB97M-V by Psi4 was 0.9 kJ/mol from the main method on average (1.3% of their free energies' mean size).", "runs": "The runs below include those on rival forms, whose warnings needn't apply to the forms that are used."}, "results": [{"model": "with 12 outer waters", "equation": "[AsO₂(OH)₂]⁻ + C₂H₅NO₂ + H₂O ⇌ [As(C₂H₄NO₂)(OH)₅]⁻", "known_error": "We found too few measured constants of this sort to check it. As a rough guide, this is the check of our binding constants. Against 553 binding constants that were measured, or follow from measured constants, ωB97M-V's values with 12 outer waters were 2.5 powers of ten off on average (50% of their mean size), with a mean error of +1.8.", "scatter": "Independent searches of one solute's outer waters scatter by about 6 kJ/mol, which here is a standard deviation of about 1.3 in the value.", "log₁₀ K of exchange": {"ωB97M-V": -9.1, "PBE0-D3(BJ)": -12.5, "r²SCAN-D4": -10.7, "CCSD(T)": -15.1}, "agreement": "The 4 methods agree in sign, and span 6.0, or 66% of ωB97M-V's value. They share the structures and the model of the water, whose errors aren't in that spread."}, {"model": "with no outer waters", "equation": "[AsO₂(OH)₂]⁻ + C₂H₅NO₂ + H₂O ⇌ [As(C₂H₄NO₂)(OH)₅]⁻", "known_error": "We found too few measured constants of this sort to check it. As a rough guide, this is the check of our binding constants. Against 553 binding constants that were measured, or follow from measured constants, ωB97M-V's values with no outer waters were 9.3 powers of ten off on average (185% of their mean size), with a mean error of +9.3.", "log₁₀ K of exchange": {"ωB97M-V": -8.5, "PBE0-D3(BJ)": -8.9, "r²SCAN-D4": -7.1, "LC-ωPBE-D3(BJ)": -9.3, "CCSD(T)": -14.5}, "agreement": "The 5 methods agree in sign, and span 7.4, or 87% of ωB97M-V's value. They share the structures and the model of the water, whose errors aren't in that spread.", "in_another_continuum": {"ωB97M-V in C-PCM": -4.1}}], "free_energy's_parts_kJ_per_mol": {"ωB97M-V energy in a vacuum": -275.3, "ωB97M-V SMD solvation": 233.5, "B3LYP-D4 nuclear motion, with spin and symmetry": 90.3, "total with no outer waters": 48.4, "ωB97M-V change to the model with outer waters": 3.2, "total with 12 outer waters": 51.7}, "species": [{"species": "[AsO₂(OH)₂]⁻", "spin": "singlet", "coordination_number": 4, "shape": "tetrahedral", "bonds_to_the_centre": [{"donor": "O", "B3LYP-D4_lengths_Å": [1.654, 1.66], "ωB97M-V_bond_orders": [1.12, 1.11]}, {"donor": "OH", "B3LYP-D4_lengths_Å": [1.787, 1.787], "ωB97M-V_bond_orders": [0.69, 0.69]}], "ωB97M-V_charges_e": {"As": 2.11, "OH, on average": -0.45, "O, on average": -1.1}, "most_positive_proton": {"on": "O", "ωB97M-V_charge_e": 0.419, "B3LYP-D4_bond_length_Å": 0.973}, "ωB97M-V_levels_eV": {"highest filled": -10.244, "lowest empty": 0.754}, "ωB97M-V_dipole_D": 7.17, "ωB97M-V_SMD_solvation_energy_kJ_per_mol": -327.8, "CCSD_T1_diagnostic": 0.016, "B3LYP-D4_zero_point_energy_kJ_per_mol": 85.8, "symmetry_number": 2, "searched": {"relaxations by the learned potential": 264, "constitutions ranked by DFT": 10, "forms that DFT began to relax": 4}, "its_clusters_with_outer_waters": [{"hydrogen_bonds_given_to_the_outer_waters": 2, "hydrogen_bonds_taken_from_them": 6, "ωB97M-V_charge_on_them_e": -0.26, "B3LYP-D4_bonds_to_the_centre_Å": {"O": [1.666, 1.681], "OH": [1.752, 1.754]}, "ωB97M-V_chemical_potential_less_that_with_no_outer_waters_kJ_per_mol": -14.2}, {"hydrogen_bonds_given_to_the_outer_waters": 2, "hydrogen_bonds_taken_from_them": 8, "ωB97M-V_charge_on_them_e": -0.33, "B3LYP-D4_bonds_to_the_centre_Å": {"O": [1.673, 1.679], "OH": [1.744, 1.756]}, "ωB97M-V_chemical_potential_less_that_with_no_outer_waters_kJ_per_mol": -25.2}, {"hydrogen_bonds_given_to_the_outer_waters": 2, "hydrogen_bonds_taken_from_them": 7, "ωB97M-V_charge_on_them_e": -0.28, "B3LYP-D4_bonds_to_the_centre_Å": {"O": [1.665, 1.678], "OH": [1.757, 1.757]}, "ωB97M-V_chemical_potential_less_that_with_no_outer_waters_kJ_per_mol": -21.3}]}, {"species": "C₂H₅NO₂", "spin": "singlet", "the_ligands'_movable_protons_are_on": {"amine N": 1}, "most_positive_proton": {"on": "N", "ωB97M-V_charge_e": 0.39, "B3LYP-D4_bond_length_Å": 1.029}, "ωB97M-V_most_negative_donor's_charge_e": -0.76, "ωB97M-V_levels_eV": {"highest filled": -9.966, "lowest empty": 1.012}, "ωB97M-V_dipole_D": 15.44, "ωB97M-V_SMD_solvation_energy_kJ_per_mol": -195.6, "CCSD_T1_diagnostic": 0.016, "B3LYP-D4_zero_point_energy_kJ_per_mol": 213.5, "symmetry_number": 1, "searched": {"relaxations by the learned potential": 264, "constitutions ranked by DFT": 4, "forms that DFT began to relax": 11}, "its_clusters_with_outer_waters": [{"hydrogen_bonds_given_to_the_outer_waters": 3, "hydrogen_bonds_taken_from_them": 3, "ωB97M-V_charge_on_them_e": -0.06, "ωB97M-V_chemical_potential_less_that_with_no_outer_waters_kJ_per_mol": -8.4}, {"hydrogen_bonds_given_to_the_outer_waters": 2, "hydrogen_bonds_taken_from_them": 3, "ωB97M-V_charge_on_them_e": -0.11, "ωB97M-V_chemical_potential_less_that_with_no_outer_waters_kJ_per_mol": -5.4}, {"hydrogen_bonds_given_to_the_outer_waters": 3, "hydrogen_bonds_taken_from_them": 5, "ωB97M-V_charge_on_them_e": -0.12, "ωB97M-V_chemical_potential_less_that_with_no_outer_waters_kJ_per_mol": -6.4}]}, {"species": "[As(C₂H₄NO₂)(OH)₅]⁻", "spin": "singlet", "coordination_number": 6, "shape": "octahedral", "opposite_each_other": ["OH and OH", "OH and OH", "OH and amine N of C₂H₄NO₂"], "bonds_to_the_centre": [{"donor": "amine N of C₂H₄NO₂", "B3LYP-D4_lengths_Å": [2.122], "ωB97M-V_bond_orders": [0.41]}, {"donor": "OH", "B3LYP-D4_lengths_Å": [1.822, 1.823, 1.826, 1.831, 1.85], "ωB97M-V_bond_orders": [0.64, 0.66, 0.64, 0.63, 0.61]}], "ωB97M-V_charges_e": {"As": 2.06, "C₂H₄NO₂": -0.58, "OH, on average": -0.5}, "most_positive_proton": {"on": "O", "ωB97M-V_charge_e": 0.401, "B3LYP-D4_bond_length_Å": 0.97}, "ωB97M-V_levels_eV": {"highest filled": -9.897, "lowest empty": 0.684}, "ωB97M-V_dipole_D": 9.8, "ωB97M-V_SMD_solvation_energy_kJ_per_mol": -320.7, "CCSD_T1_diagnostic": 0.0144, "B3LYP-D4_zero_point_energy_kJ_per_mol": 369.6, "symmetry_number": 4, "searched": {"relaxations by the learned potential": 176, "constitutions ranked by DFT": 20, "forms that DFT began to relax": 9}, "other_forms": [{"form": "[AsO₂(C₂H₄NO₂)(OH)]⁻", "spin": "singlet", "shape": "tetrahedral", "donors": {"amine N of C₂H₄NO₂": 1, "O": 2, "OH": 1}, "free_energy_above_it_with_no_outer_waters_kJ_per_mol": {"ωB97M-V": -1.7, "PBE0-D3(BJ)": -10.2, "r²SCAN-D4": 1.7, "LC-ωPBE-D3(BJ)": -7.0}}], "B3LYP-D4_harmonic_wavenumbers_cm⁻¹": "36 62 132 169 173 187 222 243 248 263 277 296 306 320 334 337 344 369 407 512 531 565 586 588 609 620 630 735 760 909 975 984 997 1024 1056 1077 1173 1196 1256 1320 1365 1404 1455 1558 1594 3066 3157 3233 3462 3532 3778 3780 3786 3789", "B3LYP-D4_atoms_Å": "As 0.000 0.000 0.000; N 1.893 0.921 0.269; C 3.134 0.132 0.376; C 3.572 -0.519 -0.940; O 4.561 -1.286 -0.872; O 2.944 -0.222 -1.999; H 1.767 1.465 1.128; H 1.981 1.607 -0.487; H 3.004 -0.642 1.142; H 3.951 0.795 0.703; O 0.283 0.032 -1.801; O -0.174 -0.010 1.814; O 0.797 -1.633 0.221; O -1.679 -0.683 -0.225; O -0.597 1.750 0.010; H 1.263 -0.029 -1.966; H -0.613 0.812 2.081; H 0.982 -2.005 -0.656; H -1.811 -0.853 -1.171; H -0.674 2.041 -0.913", "forms_compared_with_outer_waters": {"about": "Each is from its own search, and as DFT left it. Their free energies are by ωB97M-V and the learned potential's vibrations, and are unsure by about 10 kJ/mol. ", "forms": [{"form": "[As(C₂H₄NO₂)(OH)₅]⁻", "spin": "singlet", "shape": "octahedral", "donors": {"amine N of C₂H₄NO₂": 1, "OH": 5}, "free_energy_kJ_per_mol": 0}, {"form": "[AsO₂(C₂H₄NO₂)(OH)]⁻", "spin": "singlet", "shape": "tetrahedral", "donors": {"amine N of C₂H₄NO₂": 1, "O": 2, "OH": 1}, "free_energy_kJ_per_mol": 1}]}, "its_clusters_with_outer_waters": [{"hydrogen_bonds_given_to_the_outer_waters": 5, "hydrogen_bonds_taken_from_them": 7, "ωB97M-V_charge_on_them_e": -0.29, "B3LYP-D4_bonds_to_the_centre_Å": {"amine N of C₂H₄NO₂": [2.07], "OH": [1.806, 1.833, 1.84, 1.846, 1.847]}, "ωB97M-V_chemical_potential_less_that_with_no_outer_waters_kJ_per_mol": -14.7}], "the_first_cluster's_B3LYP-D4_atoms_Å": "As 0.000 0.000 0.000; N 1.733 1.122 -0.150; C 3.046 0.477 0.006; C 3.394 -0.530 -1.082; O 4.330 -1.331 -0.833; O 2.765 -0.483 -2.182; H 1.659 1.852 0.580; H 1.679 1.642 -1.044; H 3.097 -0.011 0.986; H 3.826 1.257 -0.019; O 0.094 -0.228 -1.823; O 0.054 0.295 1.808; O 0.944 -1.502 0.334; O -1.596 -0.927 0.062; O -0.902 1.599 -0.209; H 1.040 -0.319 -2.086; H -0.349 1.151 2.025; H 0.799 -2.174 -0.378; H -2.314 -0.276 0.109; H -1.027 1.840 -1.155; O 0.512 -3.517 -1.511; H 1.119 -3.328 -2.265; H -0.387 -3.267 -1.820; O -0.921 3.275 1.875; H -1.628 3.935 1.910; H -1.032 2.791 1.018; O 2.373 -2.879 -3.472; H 3.170 -3.356 -3.152; H 2.516 -1.977 -3.101; O -1.748 -0.147 -3.718; H -1.026 -0.236 -3.036; H -1.326 -0.346 -4.567; O -1.320 2.450 -2.845; H -2.009 3.110 -3.010; H -1.602 1.628 -3.311; O 3.056 1.456 -4.105; H 2.687 1.103 -4.928; H 3.001 0.712 -3.461; O 1.406 2.949 -2.486; H 1.936 2.480 -3.171; H 0.461 2.807 -2.707; O 2.312 4.814 -0.718; H 3.253 4.957 -0.900; H 2.014 4.163 -1.401; O 5.524 -1.506 1.630; H 5.095 -1.431 0.742; H 6.265 -2.114 1.492; O -2.117 -2.630 -2.019; H -1.969 -2.017 -1.256; H -2.141 -2.028 -2.784; O 1.842 3.457 1.666; H 2.029 3.990 0.860; H 0.872 3.533 1.799; O 4.748 -3.670 -2.196; H 4.620 -2.821 -1.701; H 4.625 -4.365 -1.532"}], "run_times": ["a search by a learned potential (OrbMol-v2, with a cheap continuum), with single points by B3LYP-D4 in C-PCM water in PySCF, 4 runs (3 to 13 atoms): 18 to 89 s each on 8 vCPUs (AMD EPYC, Intel Xeon).", "relaxation of the likeliest forms by B3LYP-D4 in C-PCM water, in PySCF, 2 runs (13 to 20 atoms): 96 to 594 s each on 8 vCPUs (Intel Xeon).", "a search by a learned potential (OrbMol-v2, with a cheap continuum), with single points and forces by B3LYP-D4 in C-PCM water in PySCF, 2 runs (13 to 20 atoms): 88 to 587 s each on 8 vCPUs (AMD EPYC).", "relaxation of the likeliest forms by B3LYP-D4 in C-PCM water, in PySCF, 3 runs (3 to 10 atoms): 17 to 198 s each on 4 vCPUs (AMD EPYC).", "vibrations by B3LYP-D4 in C-PCM water, in PySCF, 3 runs (3 to 10 atoms): 5 to 87 s each on 4 vCPUs (AMD EPYC).", "def2-TZVPD single points in PySCF, in four functionals in SMD water, and in ωB97M-V also in C-PCM and a vacuum, 8 runs (3 to 20 atoms): 11 to 518 s each on 4 vCPUs (AMD EPYC, Intel Xeon).", "a search for forms with more bound waters by a learned potential (OrbMol-v2, with a cheap continuum), with single points by B3LYP-D4 in C-PCM water in PySCF (13 atoms): 39 s on 8 vCPUs (AMD EPYC).", "a search of outer waters by a learned potential (OrbMol-v2, with a cheap continuum), 8 runs (43 to 56 atoms): 555 to 1,175 s each on 32 vCPUs (AMD EPYC, Intel Xeon).", "relaxation with outer waters by B3LYP-D4 in C-PCM water, in PySCF, 8 runs (43 to 56 atoms): 324 to 1,240 s each on 16 vCPUs (AMD EPYC, Intel Xeon).", "vibrations with outer waters by B3LYP-D4 in C-PCM water, in PySCF, 9 runs (43 to 56 atoms): 1,447 to 2,644 s each on 32 vCPUs (AMD EPYC, Intel Xeon).", "def2-TZVPD single points in PySCF, in three functionals in SMD water, 7 runs (43 to 50 atoms): 516 to 1,159 s each on 16 vCPUs (AMD EPYC).", "vibrations by B3LYP-D4 in C-PCM water, in PySCF, 2 runs (14 to 20 atoms): 216 to 538 s each on 16 vCPUs (AMD EPYC).", "def2-TZVPD single points in PySCF, in three functionals in SMD water (56 atoms): 785 s on 32 vCPUs (AMD EPYC)."]}